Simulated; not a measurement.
{"formula": "BaNdMn2O5", "space_group": "P4/mmm", "property": "relaxed structure and formation energy", "method": {"name": "r²SCAN+U (U = 1.7 eV on Mn)", "program": "our DFT code", "known_error": "On oxides and halides with a U in our tests, it missed measured formation enthalpies by 0.03 eV per atom and volumes by 1% on average. Its competing phases and elements may have used any of our builds. Put on one zero, their energies agreed within 0.13 meV per atom in nine of ten, but about one magnetic run in fifty ended in another state."}, "notes": ["A learned potential took the relaxation's first steps, and DFT finished it. No distortion of lower symmetry was looked for, except any that an order of spins or orbitals brings, so the crystal may be unstable against one.", "The hull is built from a list of measured and predicted phases of these elements, in the same method. Most of those were relaxed by a learned potential and then loosely by DFT, which in a few left the potential's cell as it was.", "The energies of the metals with a U, and of O₂, F₂ and Cl₂, each have a shift that is fitted to measured formation enthalpies.", "The states at the Fermi level are averaged over about 0.1 eV.", "A label such as O1 counts that element's sites, in the structure's order.", "The formation energy is relative to bcc Ba, double hcp Nd, Mn's fitted energy and O₂'s fitted energy.", "Our list of phases has no other structure of this formula, so none was compared.", "Nd is calculated as trivalent, with its 4f electrons held in the core, so their moment and levels are left out. Its PAW file is pslibrary's, regenerated with an added f projector that was set by agreement with VASP.", "Holding 4f in the core leaves false steps in formation energy from one lanthanide to the next. In our tests against measurement, and relative to La₂O₃, the sesquioxides in plain r²SCAN are bound too weakly by 0.4 eV for each Pr, 0.25 for Nd and 0.1 for Sm, and too strongly by up to 0.1 for Tb to Er and 0.2 for Tm. Gd's and Lu's, with 4f in the valence, are 0.15 and 0.2 too weak on that scale. The steps are smaller in alloys. The energy above the hull mostly cancels these steps. A frozen 4f shell overstates the lanthanides' contraction.", "r²SCAN+U can choose the wrong magnetic order, or give one to a crystal that really has none."], "caution": "Some of these results are doubtful; see the notes after them.", "structure": {"cell": {"a": 3.981, "c": 7.709}, "sites": [["Ba", "1a", 0, 0, 0], ["Nd", "1b", 0, 0, 0.5], ["Mn", "2h", 0.5, 0.5, 0.2614], ["O", "1c", 0.5, 0.5, 0], ["O", "4i", 0, 0.5, 0.3057]], "relaxed_in": "r²SCAN+U (U = 1.7 eV on Mn)", "before_relaxation": {"source": "a calculated one from the Materials Project", "space_group": "P4/mmm", "cell": {"a": 4.025, "c": 7.926}, "sites": [["Ba", "1a", 0, 0, 0], ["Nd", "1b", 0, 0, 0.5], ["Mn", "2h", 0.5, 0.5, 0.2609], ["O", "1c", 0.5, 0.5, 0], ["O", "4i", 0, 0.5, 0.3114]]}}, "values": {"formation_energy_eV_per_atom": -2.797, "energy_above_hull_meV_per_atom": 0, "band_gap_eV": 0.0, "states_at_fermi_level_per_eV_per_atom": 0.08, "unenhanced_sommerfeld_coefficient_mJ_per_K2_per_mol_of_atoms": 0.2, "density_g_per_cm3": 6.41, "volume_Å3_per_atom": 13.58, "magnetic_order_without_4f_moments": "antiferromagnetic", "kind_of_order_is_decided_in_this_method": false, "net_moment_without_4f_moments_μB_per_formula_unit": 0.0, "dimensions_of_bonding": 3, "is_polar": false, "nearest_neighbours_Å": {"Mn–O": 2.02, "Nd–O": 2.49, "Ba–O": 2.82}, "neighbours": {"Ba": "12 O (4 at 2.82 and 8 at 3.08 Å) [BaO₁₂ cuboctahedron]", "Nd": "8 O at 2.49 Å [NdO₈ cube]", "Mn": "5 O at 2.02 Å [MnO₅ square pyramid]", "O1": "2 Mn at 2.02 Å (180° apart) and 4 Ba at 2.82 Å", "O2": "2 Mn at 2.02 Å (161° apart), 2 Nd at 2.49 Å and 2 Ba at 3.08 Å"}, "shortest_distances_of_other_pairs_Å": {"Nd–Mn": 3.36, "Ba–Mn": 3.46, "Mn–Mn": 3.68, "Ba–Nd": 3.85, "Ba–Ba": 3.98, "Nd–Nd": 3.98}, "lowest_mixture_of_other_formulas": [{"formula": "Ba2Nd2Mn4O11", "space_group": "Cmmm", "share_of_atoms": 0.528, "formation_energy_eV_per_atom": -2.797, "structure_is_by_analogy": true}, {"formula": "Ba5Nd8Mn4O21", "space_group": "I4/m", "share_of_atoms": 0.264, "formation_energy_eV_per_atom": -3.157, "structure_is_from": "the Materials Project"}, {"formula": "BaMn2O3", "space_group": "Immm", "share_of_atoms": 0.125, "formation_energy_eV_per_atom": -2.311, "structure_is_from": "the Materials Project"}, {"formula": "MnO", "space_group": "Fm-3m", "share_of_atoms": 0.083, "formation_energy_eV_per_atom": -1.97, "structure_is_from": "the Materials Project"}], "energy_above_that_mixture_meV_per_atom": -35}, "notes_on_the_results": {"notes": ["Through its 12 O, Ba shares faces with 4 Ba, 2 Nd and 8 Mn, and corners with 4 Ba and 8 Nd. Through its 8 O, Nd shares faces with 2 Ba, edges with 4 Nd and 8 Mn, and corners with 8 Ba. Through its 5 O, Mn shares faces with 4 Ba, edges with 4 Nd, and corners with 5 Mn (Mn–O–Mn 161 to 180°).", "The relaxed crystal is itself among the listed phases, one from the Materials Project, and the Materials Project or the COD lists a sample in its space group.", "The Mn ions lie on a symmetry axis and, by a rough count from the net moment, may have their d level partly filled, and no run started from a Jahn–Teller distortion that alternates from ion to ion. So r²SCAN+U could have missed a gap that needs such a distortion, or an order of the orbitals or charges.", "Occupations of the d shells' natural orbitals, out of 1 for each spin, with U = 1.7 eV on Mn: Mn, majority 1.00, 0.99 × 2, 0.95, 0.76 and minority 0.16, 0.13, 0.07 × 2, 0.06.", "The electrons with a U may settle in several states, and this is the lowest that a search found in this cell.", "The crystal comes out as a metal with its U, which suits insulators: a U favours moments, and an order of charges or orbitals that would open a gap can be missed."]}, "run_times": {"relaxation_and_ground_state": ["Our DFT code, r²SCAN+U single point, 16 runs (spin-polarised): from 8 s (9 atoms, 64 k-points) to 39 s (9 atoms, 810 k-points) on 4 vCPUs (AMD EPYC), summing to 4.7 min.", "Our DFT code, r²SCAN+U single point, 4 runs (18 atoms, spin-polarised, light settings): from 8 s (108 k-points) to 11 s (144 k-points) on 16 vCPUs (AMD EPYC), summing to 38 s.", "Our DFT code, r²SCAN+U search for the lowest filling of the orbitals, 2 runs (9 atoms, 18 k-points, spin-polarised, light settings): 5 to 10 s each on 4 vCPUs (AMD EPYC).", "Our DFT code, r²SCAN+U relaxation, 2 runs (9 atoms, 294 k-points, spin-polarised, 6 steps): 12 to 13 s each on 16 vCPUs (AMD EPYC).", "Our DFT code, r²SCAN+U single point with band energies (9 atoms, 810 k-points, bands at 186 k-points, spin-polarised): 22 s on 16 vCPUs (AMD EPYC).", "Together these used 42 vCPU-minutes."]}}